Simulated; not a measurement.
{"formula": "Sc3In", "space_group": "Pm-3m", "property": "vacancy", "of": {"defect": "In vacancy", "charge": 0}, "method": {"name": "r²SCAN supercell, relaxed in a fixed cell", "program": "dft", "known_error": "In 25 pure metals the vacancy's energy was 0.3 eV from the measured one on average and up to 1.1 eV off; no alloy or metallic compound was checked, and of magnetic compounds only two oxides, whose O vacancies were 0.3 and 0.9 eV too high."}, "notes": ["It is in a ferromagnetic supercell of 48 atoms that repeats every 11.1 Å.", "In the compound the chemical potential of In is at most its element's, and wherever it is lower, the vacancy costs less by as much.", "The remaining notes are on the crystal's structure and ground state.", "A real form can lie above another if it is made at high pressure or temperature. DFT can also misrank two forms, as r²SCAN puts rutile above anatase, and hcp Co above bcc.", "r²SCAN can give a metal moments that are too large, or that the real one lacks, and can choose the wrong order."], "structure": {"cell": {"a": 4.525}, "sites": [["Sc", "3c", 0, 0.5, 0.5], ["In", "1a", 0, 0, 0]], "relaxed_in": "r²SCAN", "starting_structure": "a calculated one from the Materials Project"}, "values": {"formation_energy_with_its_atom_put_in_its_element_eV": 3.72, "the_same_with_no_atom_moved_eV": 3.74, "element_as": "tetragonal In (space group I4/mmm)", "change_of_net_moment_muB": 2.6}, "ground_state": {"method": "r²SCAN", "program": "dft", "energy_above_hull_meV_per_atom": 17, "magnetic_order": "ferromagnetic"}, "notes_on_the_results": {"notes": ["Relaxing moves the nearest atoms: 12 Sc by 0.02 Å outwards.", "A learned potential (PET-OMat) gave DFT its first guess, and found no other low minimum by pushing the atoms around this vacancy.", "The remaining notes are on the crystal's structure and ground state.", "The crystal lies 17 meV per atom above another structure of this formula, a measured one (COD 2310365) in space group P6_3/mmc."]}, "run_times": {"this_property": ["The learned potential PET-OMat, relaxations of a supercell with a vacancy (47 atoms, 1 defect position): 23 s on 16 vCPUs (AMD EPYC).", "r²SCAN relaxation in a fixed cell (47 atoms, 20 k-points, spin-polarised, 3 steps): 4 s on one H100 GPU.", "r²SCAN relaxation in a fixed cell (48 atoms, 20 k-points, spin-polarised, 3 steps): 71 s on 16 vCPUs (Intel Xeon).", "r²SCAN single point, 3 runs (spin-polarised): from 15 s (4 atoms, 240 k-points) to 1.9 min (4 atoms, 1,620 k-points) on 4 vCPUs (Intel Xeon 6975P-C), summing to 3.9 min.", "r²SCAN single point (47 atoms, 135 k-points, spin-polarised): 8 s on one H100 GPU.", "Together these used 41 vCPU-minutes and 12 s of an H100.", "Its runs, timed or not, include those on the perfect crystal, but not any shared ones behind its element's energy."]}}